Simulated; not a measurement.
{"material": "Pnma HfSi(001) on P4/mbm Nb₃B₂(100)", "family": "joints between two conductors", "design": {"substrate": "Nb3B2", "film": "HfSi", "fit": 1}, "method": "One abrupt interface between two stoichiometric slabs in vacuum, at 0 K, with the film strained to the substrate. Indices are on the axes of each space group's standard setting. Each crystal was relaxed beforehand in r²SCAN+rVV10 in VASP. The learned potential PET-MAD ranked its faces and endings, and with D3 chose the arrangement, and but for magnetic metals and some other magnets set the film's thinning and inner displacements and each slab's far face, which DFT holds as they are. r²SCAN+rVV10 in our DFT code (PAW, 480 eV, dipole correction) relaxed up to 6 Å on each side of the interface, and the same atoms of each slab alone, for up to three pairs of endings. The values are those of the pair with the highest work of separation less the cost of its two cuts, which is the potential's less what the bare slabs gain in DFT.", "check_against_measurements": {"summary": "The works were compared with published values for 30 pairs. The 6 pairs of solid elements, whose values rest on estimated surface energies, were 0.27 J/m² off (root mean square), but the 24 of a metal on a carbide, nitride or boride, mostly measured as liquid drops and then raised by 28% (the median by which the solid metals' calculated surface energies exceed their liquids' measured surface tensions), were 1.3 J/m² too high on average, and their differences hardly beat predicting none (1.15 against 1.26 J/m²). The work functions of 41 faces, nearly all of elements, were 0.31 eV off, and 0.11 eV too low on average. Works between other compounds, and the distance, are unchecked. About a fifth of the library was added after this comparison: most of its magnets, ordered alloys and semimetals, every crystal of over 24 atoms, and those with Pr, Nd or a noble gas.", "properties": {"work of separation": {"bar": "missed, with an error in a change of 1.18 J/m², against a bar of 0.45 and 1.44 for predicting no change", "least_change_taken_as_resolved": "1.45 J/m²"}, "contact potential": {"bar": "missed, with an error in a change of 0.41 eV, against a bar of 0.30 and 0.82 for predicting no change", "least_change_taken_as_resolved": "0.45 eV"}}}, "warnings": ["Nothing tests how far the two crystals would react in time, or whether this interface could be grown. Other faces, endings or oxygen contents can give very different values."], "caution": "Some of these results are doubtful; see the notes after them.", "substrate": {"formula": "Nb3B2", "space_group": "P4/mbm", "lattice_lengths_A": [6.195, 6.195, 3.289], "face": "(100)", "cells_in_the_ending": 1, "outer_planes_before_relaxing": "Nb, B at 0.7 Å, Nb at 1.1 Å, Nb at 2.0 Å", "on_the_relaxed_bare_face": "each element's outermost atom lies at a depth of 0.0 Å for Nb and 0.8 Å for B", "bare_work_function_eV": 3.49}, "film": {"formula": "HfSi", "space_group": "Pnma", "lattice_lengths_A": [6.853, 3.761, 5.218], "face": "(001)", "cells_in_the_ending": 1, "outer_planes_before_relaxing": "HfSi, HfSi at 1.3 Å, HfSi at 2.6 Å", "on_the_relaxed_bare_face": "each element's outermost atom lies at a depth of 0.0 Å for Si and 0.2 Å for Hf", "note": "The lattice lengths are the unstrained crystal's, and the bare levels the strained film's.", "bare_work_function_eV": 3.85}, "fit": "4 cells of HfSi(001) on 5 of Nb₃B₂(100), with [100] along [01-1], in 101.9 Å² and 180 atoms; the film is strained by +3.2% and −4.2% in the plane and +0.6% along its normal", "values": {"work_of_separation_J_per_m2": 3.69, "shortest_distance_across_A": 2.08, "contact_potential_eV": 0.36}, "standard_errors": {"work_of_separation_J_per_m2": 0.22, "contact_potential_eV": 0.24, "shortest_distance_across_A": 0.03}, "definitions": {"work_of_separation_J_per_m2": "The energy to part the interface into two relaxed slabs, with the film still strained.", "shortest_distance_across_A": "The shortest distance between an atom of the substrate and one of the film.", "contact_potential_eV": "The film's work function less the substrate's, on the bare faces that join.", "standard_errors": "Rough allowances for tied endings, a field in a slab, charge in r²SCAN's bands or a semimetal's gap on the k-mesh. They aren't statistical, and leave out the method's own error."}, "search": ["the learned potential PET-MAD, with D3's dispersion, relaxed 48 placings of 3 pairs of endings, and has a work of separation of 3.95 J/m² for this one", "Nb₃B₂ ends, before relaxing and in one cell of its face, in Nb, B at 0.7 Å, Nb at 1.1 Å, Nb at 2.0 Å", "HfSi ends, before relaxing and in one cell of its face, in HfSi, HfSi at 1.3 Å, HfSi at 2.6 Å"], "other_endings": ["in the same DFT with Nb₃B₂ ending in Nb, B at 0.5 Å, Nb at 1.1 Å, B at 1.8 Å, which ranks 0.10 J/m² behind: contact potential −0.12 eV and work of separation 3.25 J/m², with a bare work function of 3.97 eV for Nb₃B₂ and Si–B nearest across (its joined cell's furthest atom, of Si, moved 0.54 Å)", "in the same DFT with Nb₃B₂ ending in B, Nb at 0.5 Å, Nb at 1.3 Å, B at 1.8 Å, which ranks 0.42 J/m² behind: contact potential −0.66 eV and work of separation 3.28 J/m², with a bare work function of 4.51 eV for Nb₃B₂ and Si–B nearest across (its joined cell's furthest atom, of Hf, moved 0.88 Å)", "another pair of endings ties with the first, in this ranking or in the potential's alone, so its values could have come first"], "bonding": "shortest distance across 2.08 Å (Si–B, the film's atom first); contacts within 1.17 times their covalent radii and 0.7 Å of both atoms' shortest: Si–B 3.9 per nm² at 2.08–2.19 Å, Hf–B 3.9 per nm² at 2.31–2.98 Å, Si–Nb 12.8 per nm² at 2.47–2.87 Å, Hf–Nb 9.8 per nm² at 2.62–3.17 Å", "structure": {"cell_A": [[3.289, 6.195, 0.0], [-13.156, 6.195, 0.0], [0.0, 0.0, 38.4]], "symbols": "B Nb Nb B Nb B Nb Nb B Nb B Nb Nb B Nb B Nb Nb B Nb B Nb Nb B Nb B Nb Nb B Nb B Nb Nb B Nb B Nb Nb B Nb B Nb Nb B Nb B Nb Nb B Nb B Nb Nb B Nb B Nb Nb B Nb B Nb Nb B Nb B Nb Nb B Nb B Nb Nb B Nb B Nb Nb B Nb B Nb Nb B Nb B Nb Nb B Nb B Nb Nb B Nb B Nb Nb B Nb Hf Si Si Hf Hf Si Si Hf Hf Si Si Hf Hf Si Si Hf Hf Si Si Hf Hf Si Si Hf Hf Si Si Hf Hf Si Si Hf Hf Si Si Hf Hf Si Si Hf Hf Si Si Hf Hf Si Si Hf Hf Si Si Hf Hf Si Si Hf Hf Si Si Hf Hf Si Si Hf Hf Si Si Hf Hf Si Si Hf Hf Si Si Hf Hf Si Si Hf", "substrate_atoms": 100, "positions_from_the_learned_potential_A": [[-9.87, 8.7, 6.86], [-8.23, 10.3, 7.1], [-8.22, 7.26, 7.86], [-9.87, 11.7, 8.39], [-9.87, 9.28, 9.06], [-9.87, 6.84, 9.64], [-8.22, 11.3, 10.14], [-8.22, 8.16, 11.0], [-9.87, 9.95, 11.48], [-9.87, 6.2, 12.1], [-9.87, 8.64, 12.76], [-8.21, 10.39, 13.21], [-8.22, 7.29, 14.1], [-9.86, 11.76, 14.51], [-9.85, 9.3, 15.17], [-9.85, 6.86, 15.85], [-8.21, 11.34, 16.23], [-8.28, 8.22, 17.18], [-9.85, 10.11, 17.43], [-9.88, 6.28, 18.58], [-6.58, 8.7, 6.86], [-8.23, 4.11, 7.1], [-4.94, 7.26, 7.86], [-9.87, 5.5, 8.39], [-6.58, 9.28, 9.06], [-6.58, 6.84, 9.64], [-8.22, 5.1, 10.14], [-4.93, 8.16, 11.0], [-6.58, 9.95, 11.48], [-6.58, 6.2, 12.1], [-6.58, 8.64, 12.76], [-8.22, 4.19, 13.23], [-4.95, 7.28, 14.12], [-9.85, 5.55, 14.54], [-6.59, 9.27, 15.24], [-6.61, 6.82, 15.92], [-8.27, 5.09, 16.33], [-5.01, 8.1, 17.2], [-6.67, 10.0, 17.61], [-6.59, 5.96, 18.5], [-3.29, 8.7, 6.86], [-4.94, 4.11, 7.1], [-1.65, 7.26, 7.86], [-6.58, 5.5, 8.39], [-3.29, 9.28, 9.06], [-3.29, 6.84, 9.64], [-4.93, 5.1, 10.14], [-1.64, 8.16, 11.0], [-6.58, 3.76, 11.48], [-3.29, 6.2, 12.1], [-3.29, 8.64, 12.76], [-4.94, 4.2, 13.22], [-1.66, 7.3, 14.1], [-6.59, 5.53, 14.58], [-3.32, 9.26, 15.24], [-3.29, 6.84, 15.92], [-4.95, 5.05, 16.32], [-1.65, 8.19, 17.2], [-6.63, 3.77, 17.53], [-3.21, 5.91, 18.34], [-0.01, 2.5, 6.86], [1.64, 4.11, 7.1], [-11.51, 7.26, 7.86], [-0.0, 5.5, 8.39], [0.0, 3.09, 9.06], [-0.0, 0.64, 9.64], [1.64, 5.1, 10.14], [-11.51, 8.16, 11.0], [0.0, 3.76, 11.48], [0.0, 0.0, 12.1], [0.0, 2.44, 12.76], [1.65, 4.21, 13.2], [-11.5, 7.3, 14.07], [0.0, 5.57, 14.53], [0.02, 3.11, 15.15], [0.02, 0.7, 15.8], [1.68, 5.14, 16.23], [-11.47, 8.21, 17.01], [0.12, 3.83, 17.45], [0.05, 0.12, 18.26], [-3.29, 2.5, 6.86], [-1.65, 4.11, 7.1], [-1.65, 1.06, 7.86], [-3.29, 5.5, 8.39], [-3.29, 3.09, 9.06], [-0.0, 6.84, 9.64], [-1.64, 5.1, 10.14], [-1.64, 1.97, 11.0], [-3.29, 3.76, 11.48], [-0.0, 6.2, 12.1], [-3.29, 2.44, 12.76], [-1.65, 4.21, 13.21], [-1.65, 1.11, 14.07], [-3.29, 5.54, 14.56], [-3.29, 3.09, 15.19], [-0.01, 6.88, 15.86], [-1.6, 5.12, 16.27], [-1.62, 2.02, 17.06], [-3.16, 3.77, 17.45], [0.15, 6.24, 18.35], [-12.3, 6.74, 31.43], [-9.82, 7.61, 31.54], [-8.19, 10.62, 30.47], [-10.79, 9.64, 30.24], [-10.28, 6.71, 28.95], [-9.57, 11.92, 28.91], [-11.2, 8.84, 27.7], [-8.63, 9.81, 27.64], [-12.39, 6.56, 26.36], [-9.82, 7.54, 26.27], [-8.18, 10.64, 25.1], [-10.75, 9.66, 25.01], [-10.28, 6.71, 23.74], [-9.57, 11.92, 23.64], [-11.16, 8.77, 22.41], [-8.6, 9.8, 22.4], [-12.14, 6.36, 21.08], [-9.7, 7.55, 20.92], [-8.35, 10.56, 18.86], [-10.93, 9.63, 19.56], [-9.01, 5.19, 31.43], [-6.53, 6.06, 31.54], [-4.9, 9.07, 30.47], [-7.5, 8.09, 30.24], [-6.99, 5.16, 28.95], [-6.28, 10.37, 28.91], [-7.91, 7.29, 27.7], [-5.34, 8.26, 27.64], [-9.1, 5.02, 26.36], [-6.53, 5.99, 26.27], [-4.89, 9.09, 25.1], [-7.46, 8.11, 25.01], [-6.97, 5.16, 23.74], [-6.27, 10.42, 23.72], [-7.94, 7.29, 22.51], [-5.38, 8.29, 22.56], [-8.97, 4.97, 21.19], [-6.49, 6.11, 21.09], [-8.23, 3.92, 18.87], [-7.22, 8.43, 19.9], [-5.72, 3.64, 31.43], [-3.24, 4.52, 31.54], [-1.61, 7.52, 30.47], [-4.21, 6.54, 30.24], [-3.7, 3.61, 28.95], [-2.99, 8.82, 28.91], [-4.62, 5.74, 27.7], [-2.05, 6.71, 27.64], [-5.81, 3.47, 26.36], [-3.24, 4.44, 26.27], [-1.6, 7.54, 25.1], [-4.17, 6.56, 25.01], [-3.7, 3.63, 23.71], [-2.95, 8.86, 23.64], [-4.62, 5.77, 22.47], [-2.07, 6.72, 22.39], [-5.83, 3.54, 20.99], [-3.35, 4.58, 20.85], [-1.62, 7.46, 19.79], [-4.35, 7.47, 20.07], [-2.43, 2.09, 31.43], [0.05, 2.97, 31.54], [1.68, 5.97, 30.47], [-0.92, 5.0, 30.24], [-0.41, 2.06, 28.95], [0.3, 7.27, 28.91], [-1.33, 4.19, 27.7], [1.23, 5.16, 27.64], [-2.52, 1.92, 26.36], [0.04, 2.89, 26.27], [1.69, 5.99, 25.1], [-0.88, 5.02, 25.01], [-0.4, 2.06, 23.75], [0.31, 7.28, 23.65], [-1.4, 4.14, 22.36], [1.16, 5.05, 22.47], [-2.66, 1.92, 21.11], [0.03, 2.65, 21.1], [1.84, 5.98, 20.2], [-1.22, 4.08, 19.35]], "relaxed_positions_A": [[-9.87, 8.7, 6.86], [-8.23, 10.3, 7.1], [-8.22, 7.26, 7.86], [-9.87, 11.7, 8.39], [-9.87, 9.28, 9.06], [-9.87, 6.84, 9.64], [-8.22, 11.3, 10.14], [-8.22, 8.16, 11.0], [-9.87, 9.95, 11.48], [-9.87, 6.2, 12.1], [-9.87, 8.64, 12.76], [-8.21, 10.39, 13.21], [-8.22, 7.28, 14.11], [-9.85, 11.74, 14.53], [-9.86, 9.28, 15.18], [-9.86, 6.86, 15.89], [-8.22, 11.34, 16.26], [-8.28, 8.21, 17.21], [-9.86, 10.1, 17.46], [-9.86, 6.26, 18.6], [-6.58, 8.7, 6.86], [-8.23, 4.11, 7.1], [-4.94, 7.26, 7.86], [-9.87, 5.5, 8.39], [-6.58, 9.28, 9.06], [-6.58, 6.84, 9.64], [-8.22, 5.1, 10.14], [-4.93, 8.16, 11.0], [-6.58, 9.95, 11.48], [-6.58, 6.2, 12.1], [-6.58, 8.64, 12.76], [-8.22, 4.19, 13.24], [-4.94, 7.28, 14.13], [-9.86, 5.53, 14.56], [-6.61, 9.26, 15.24], [-6.62, 6.82, 15.94], [-8.27, 5.09, 16.35], [-5.03, 8.08, 17.22], [-6.67, 9.99, 17.63], [-6.59, 5.98, 18.52], [-3.29, 8.7, 6.86], [-4.94, 4.11, 7.1], [-1.65, 7.26, 7.86], [-6.58, 5.5, 8.39], [-3.29, 9.28, 9.06], [-3.29, 6.84, 9.64], [-4.93, 5.1, 10.14], [-1.64, 8.16, 11.0], [-6.58, 3.76, 11.48], [-3.29, 6.2, 12.1], [-3.29, 8.64, 12.76], [-4.94, 4.2, 13.23], [-1.65, 7.3, 14.1], [-6.6, 5.52, 14.59], [-3.31, 9.25, 15.26], [-3.29, 6.84, 15.94], [-4.94, 5.06, 16.32], [-1.66, 8.21, 17.25], [-6.64, 3.78, 17.55], [-3.19, 5.89, 18.4], [-0.01, 2.5, 6.86], [1.64, 4.11, 7.1], [-11.51, 7.26, 7.86], [-0.0, 5.5, 8.39], [0.0, 3.09, 9.06], [-0.0, 0.64, 9.64], [1.64, 5.1, 10.14], [-11.51, 8.16, 11.0], [0.0, 3.76, 11.48], [0.0, 0.0, 12.1], [0.0, 2.44, 12.76], [1.65, 4.21, 13.2], [-11.5, 7.29, 14.06], [0.01, 5.55, 14.54], [0.03, 3.1, 15.17], [0.02, 0.69, 15.82], [1.68, 5.15, 16.26], [-11.48, 8.19, 17.04], [0.12, 3.83, 17.48], [0.02, 0.12, 18.29], [-3.29, 2.5, 6.86], [-1.65, 4.11, 7.1], [-1.65, 1.06, 7.86], [-3.29, 5.5, 8.39], [-3.29, 3.09, 9.06], [-0.0, 6.84, 9.64], [-1.64, 5.1, 10.14], [-1.64, 1.97, 11.0], [-3.29, 3.76, 11.48], [0.0, 6.2, 12.1], [-3.29, 2.44, 12.76], [-1.64, 4.2, 13.22], [-1.65, 1.11, 14.06], [-3.29, 5.53, 14.57], [-3.29, 3.07, 15.2], [-0.01, 6.87, 15.89], [-1.61, 5.13, 16.27], [-1.63, 2.0, 17.06], [-3.14, 3.78, 17.5], [0.14, 6.21, 18.37], [-12.29, 6.73, 31.51], [-9.81, 7.6, 31.62], [-8.19, 10.61, 30.55], [-10.78, 9.63, 30.32], [-10.27, 6.7, 29.03], [-9.56, 11.91, 29.0], [-11.2, 8.83, 27.78], [-8.63, 9.8, 27.73], [-12.39, 6.55, 26.44], [-9.82, 7.53, 26.35], [-8.17, 10.63, 25.19], [-10.74, 9.65, 25.09], [-10.25, 6.72, 23.81], [-9.55, 11.93, 23.69], [-11.15, 8.78, 22.49], [-8.56, 9.82, 22.46], [-12.15, 6.37, 21.12], [-9.71, 7.54, 20.96], [-8.37, 10.56, 18.89], [-10.96, 9.6, 19.58], [-9.0, 5.18, 31.51], [-6.52, 6.05, 31.62], [-4.9, 9.06, 30.55], [-7.49, 8.08, 30.32], [-6.99, 5.15, 29.03], [-6.27, 10.36, 29.0], [-7.91, 7.28, 27.78], [-5.34, 8.25, 27.73], [-9.1, 5.01, 26.44], [-6.53, 5.98, 26.35], [-4.88, 9.08, 25.19], [-7.45, 8.1, 25.09], [-6.95, 5.17, 23.82], [-6.25, 10.43, 23.77], [-7.91, 7.29, 22.57], [-5.36, 8.3, 22.59], [-8.92, 4.98, 21.25], [-6.45, 6.12, 21.12], [-8.24, 3.93, 18.87], [-7.24, 8.4, 19.96], [-5.72, 3.63, 31.51], [-3.23, 4.51, 31.62], [-1.61, 7.51, 30.55], [-4.2, 6.53, 30.32], [-3.7, 3.6, 29.03], [-2.98, 8.81, 29.0], [-4.62, 5.73, 27.78], [-2.05, 6.7, 27.73], [-5.81, 3.46, 26.44], [-3.24, 4.43, 26.35], [-1.59, 7.53, 25.19], [-4.16, 6.55, 25.09], [-3.68, 3.63, 23.81], [-2.94, 8.86, 23.7], [-4.6, 5.78, 22.56], [-2.06, 6.71, 22.45], [-5.79, 3.52, 21.13], [-3.33, 4.56, 20.94], [-1.6, 7.46, 19.82], [-4.33, 7.56, 20.06], [-2.43, 2.08, 31.51], [0.06, 2.96, 31.62], [1.68, 5.96, 30.55], [-0.91, 4.99, 30.32], [-0.41, 2.05, 29.03], [0.31, 7.26, 29.0], [-1.33, 4.18, 27.78], [1.24, 5.15, 27.73], [-2.52, 1.91, 26.44], [0.05, 2.88, 26.35], [1.69, 5.98, 25.19], [-0.88, 5.01, 25.09], [-0.38, 2.07, 23.83], [0.33, 7.29, 23.69], [-1.38, 4.14, 22.44], [1.19, 5.06, 22.53], [-2.64, 1.86, 21.16], [0.03, 2.65, 21.14], [1.83, 5.92, 20.22], [-1.27, 4.0, 19.32]], "largest_force_eV_per_A": 0.061}, "notes_on_the_results": {"warnings": ["The joined cell has rearranged, moving an atom of Si in HfSi by 1.5 Å, and another search could end elsewhere."]}, "run_times": ["structure search with the learned potential PET-MAD and D3 (180 atoms): 302 s on 16 vCPUs (AMD EPYC).", "r²SCAN+rVV10 relaxation of a slab in our DFT code, 7 runs (80 to 180 atoms): 74 to 832 s each on 16 vCPUs (AMD EPYC, Intel Xeon).", "r²SCAN+rVV10 single point of a slab in our DFT code, 7 runs (80 to 180 atoms): 55 to 784 s each on 16 vCPUs (Intel Xeon)."]}